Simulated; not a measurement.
{"fragment": "CH3CCHC(CH3)O", "formula": "C5H7O", "face": "CoSi(100)", "about": "Part of a network of reactions for the thermal atomic layer deposition of CoSi on itself. The slab was cut from the crystal at rev-vdW-DF2's lattice (a = 4.419 Å), and is 7.5 Å thick, with its lowest 50% of atoms held and Co and Si outermost. In rev-vdW-DF2 it had the lowest surface energy, by only 1 to 3%, of 29 endings of 6 low-index faces that aren't polar, each in its smallest cell, at chemical potentials midway between those of the film's equilibria with its two neighbouring solids. In rev-vdW-DF2's tests of this slab with Cl, CO and an adatom, a finer k-mesh than the energies' moved an energy of adsorption by up to 0.008 eV (0.5%), a wider cell (where the site was the same) by 0.005 eV (0.3%), and more held layers by 0.01 eV (0.7%), where the percentages are of those energies' mean size. The clean slab has no moment in rev-vdW-DF2, but r²SCAN+rVV10 has a magnetic state that is 20 meV an atom lower, which isn't used.", "method": "Plane-wave PAW DFT. rev-vdW-DF2 made the structures and vibrations, from starts that learned potentials proposed, and r²SCAN+rVV10, optB88-vdW and RPBE are single points on those structures. optB88-vdW is close kin to rev-vdW-DF2, so their agreement shows little, and RPBE has no dispersion, so it binds large fragments too weakly. A star marks what is adsorbed. Each fragment is alone in its cell on a clean face, where a film that grows is crowded and rough. Energies are electronic, with no zero-point energy unless they say so. The slab is Co48Si48, with its lowest 48 atoms held, in a cell of 1.17 nm² by 25 Å, with a dipole correction. Its k-mesh is 2×2 shifted for structures and 3×3 for energies, which are extrapolated from a Gaussian smearing of 0.2 eV. Each energy had a search for lower electronic states. rev-vdW-DF2's also tested for a magnet, and the other methods have spin only where it found one. Free molecules and solids were relaxed in rev-vdW-DF2 too, in cells and meshes of their own, and each method has one cutoff for them and the slab. Atoms count as bonded within 1.22 times the sum of their covalent radii plus 0.1 Å, and hollows of different stacking aren't told apart. Wavenumbers are with the slab held still, so by the reduced mass the stretch of a bond to one of its atoms is too low, by up to about half where that atom is much the lighter.", "search": "The learned potential PET-MAD relaxed 112 starts, which were made by docking it at random sites. It then tried 96 changes to the lowest. Another learned potential relaxed 144 more starts. DFT relaxed 5 of the proposed structures.", "known_errors": ["Against 9 binding energies of H, O and small molecules on Ru, Rh and Ir, derived from measurements, the mean absolute error was 0.33 eV (29% of the mean size) in rev-vdW-DF2, 0.49 (43%) in r²SCAN+rVV10, 0.33 (29%) in optB88-vdW and 0.29 (25%) in RPBE. In rev-vdW-DF2, all of them were too strong. RPBE's error is mostly that of NH₃ and two alkanes, which it binds too weakly or not at all. In rev-vdW-DF2, 7 differences between them of over 0.2 eV (0.61 on average) were 25% off, and 100% had the right sign. So rev-vdW-DF2 missed our pass mark (0.2 eV and 25%, with differences under 50% off and 85% right in sign). Trends between faces are barely tested. No measured case had a halogen, a precursor or a large ligand, or was on Mo or a compound.", "A random 75 early fragments were searched again, about three times as hard and from another seed. In rev-vdW-DF2 that found a state over 0.1 eV lower (3% of a mean formation energy) in 6 of them, by at most 0.8 eV. The larger ones among them had had about 50 to 65 starts on PET-MAD, where later ones have 112."], "first_starts_that_became_something_else_on_PET-MAD": {"CH3CCC(CH3)O* + H*": 1}, "formation_energy_eV": {"reaction": "5 CH4(g) + H2O(g) → CH3CCHC(CH3)O* + 7.5 H2(g)", "rev-vdW-DF2": 3.99, "r²SCAN+rVV10": 4.4, "optB88-vdW": 3.99, "RPBE": 6.25, "range": "2.26 eV, 49% of their mean size (0.41 eV without RPBE)", "signs": "agree"}, "in_rev-vdW-DF2": {"bonded": "C to 1 Co and 1 Si; C to 1 Co (×2); O to 1 Si", "bonds_to_the_slab_Å": {"C5–Si(s)": [1.88], "C5–Co(s)": [2.08], "C6–Co(s)": [2.12], "C8–Co(s)": [2.12], "O13–Si(s)": [1.71]}, "own_bonds_Å": {"C1–C5": 1.5, "C5–C6": 1.42, "C6–C8": 1.49, "C8–C9": 1.54, "C8–O13": 1.43}, "bader_charge_e": -1.73, "bader_charges_e": {"C1": 0.04, "C5": -0.77, "C6": -0.11, "C8": 0.33, "C9": 0.01, "O13": -1.28}, "work_function_eV": {"clean": 4.79, "with_it": 4.45}, "d_band_centre_of_the_bonded_atoms_when_clean_eV": -1.2, "largest_move_of_a_slab_atom_Å": 0.2, "poses_and_their_eV_above_it_on_the_structures_mesh": [["C to 1 Co and 1 Si (×2); C to 1 Co; O to 1 Si", 0.0], ["C to 1 Co and 1 Si; C to 1 Co (×2); O to 1 Si", 0.0], ["C to 1 Co and 1 Si; C to 1 Co; O to 1 Si", 0.05], ["C to 1 Co; O to 1 Si", 0.06]], "structure_Å": "C1 0.00 0.00 2.53; H2 0.42 -0.64 3.33; H3 -0.83 -0.56 2.06; H4 -0.42 0.91 3.00; C5 1.08 0.35 1.54; C6 1.96 1.43 1.75; H7 1.76 2.18 2.53; C8 3.40 1.26 1.38; C9 4.08 0.12 2.15; H10 5.17 0.15 2.03; H11 3.70 -0.91 1.88; H12 3.86 0.21 3.23; O13 4.17 2.44 1.61; Si(s) 1.67 -0.63 0.04; Co(s) 0.77 1.73 0.02; Co(s) 3.26 1.00 -0.72; Si(s) 4.94 2.65 0.10"}, "run_times": ["a search for a fragment's poses with the learned potential PET-MAD (109 atoms): 1,213 s on 16 vCPUs (AMD EPYC).", "relaxations with a learned potential, and not DFT (109 atoms): 29 s on one shared H100.", "rev-vdW-DF2 relaxation of a slab, 6 runs (96 to 109 atoms): 26 to 396 s each on 16 vCPUs (AMD EPYC).", "rev-vdW-DF2 single point on a slab, with a search for lower electronic states, 4 runs (96 to 109 atoms): 18 to 827 s each on 16 vCPUs (AMD EPYC).", "r²SCAN+rVV10 single point on a slab, with a search for lower electronic states, 2 runs (96 to 109 atoms): 173 to 262 s each on 16 vCPUs (AMD EPYC).", "optB88-vdW single point on a slab, with a search for lower electronic states, 2 runs (96 to 109 atoms): 42 to 89 s each on 16 vCPUs (AMD EPYC).", "RPBE single point on a slab, with a search for lower electronic states, 2 runs (96 to 109 atoms): 36 to 80 s each on 16 vCPUs (AMD EPYC).", "rev-vdW-DF2 force constants of an adsorbate by finite differences in the DFT code, 3 runs (109 atoms): 658 to 820 s each on 16 vCPUs (AMD EPYC)."]}